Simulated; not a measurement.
{"formula": "La3YAl8", "space_group": "R3m", "property": "optical response and colour of a metal", "method": {"name": "r²SCAN", "program": "dft", "known_error": "In our tests on 21 metals, its reflectance near 633 nm missed the measured one by 4 percentage points in the median, but by 19 to 28 in copper, TiN and AuAl₂, and in an earlier test by 38 in VN."}, "notes": ["The spectrum is that of independent particles, without local fields or spin–orbit coupling. The free electrons' damping isn't calculated, but taken as 0.1 eV. The transitions between bands are smeared by 0.1 eV, and their lifetimes, which would smooth peaks and dips, are left out.", "A reflectance is a flat surface's at normal incidence, and the colour is that of its mirror reflection in daylight. They and ε are means over polarisations. The film is free-standing and has that mean ε, and the sunlight is AM1.5G. The sphere is far smaller than the wavelength, and a value for a range is a mean over photon energy.", "r²SCAN misplaces the f levels of La, so the transitions from or to them are unreliable.", "The lowest plasmon is taken as the first energy at which ε₁ rises through zero with an ε₂ under 2, or under 5 if that zero is sharp. The strongest peak of energy loss can lie far higher. Over 8 eV ε₁ often grazes zero, so the plasmon can be many eV wide, and another zero could have counted. Its energy hasn't been tested against measurement."], "values": {"unscreened_plasma_energy_of_free_electrons_eV": 3.03, "least_unscreened_plasma_energy_over_polarisations_eV": 2.93, "polarisation_of_plasmon_and_onset": "none, as they are those of the mean ε", "lowest_plasmon_eV": 13.32, "interband_onset_eV": null, "reflectance_percent": {"450 nm": 59, "550 nm": 62, "633 nm": 59, "650 nm": 60}, "permittivity_at_633_nm": {"ε1": -2.2, "ε2": 25}, "interband_ε2": {"0.5 eV": 64, "0.75 eV": 64, "1 eV": 48, "1.25 eV": 37, "1.5 eV": 38, "2 eV": 26, "3 eV": 16, "5 eV": 7.2}, "plasmonic_quality_−ε1/ε2_at_633_nm": 0.08, "colour_CIELAB": {"L*": 82, "a*": -3, "b*": 2, "C*": 3}, "sunlight_absorbed_by_an_opaque_piece_percent": 37, "daylight_through_a_10_nm_film_percent": 17, "width_of_hyperbolic_range_eV": 0.0, "absorption_of_a_small_sphere_in_water_um2_per_um3": {"400 to 700 nm": 13, "700 to 1350 nm": 3.8}, "mean_interband_ε2_from_800_to_2500_nm": 50}, "structure": {"cell": {"a": 5.701, "c": 27.966}, "sites": [["La", "3a", 0, 0, 0], ["La", "3a", 0, 0, 0.1241], ["La", "3a", 0, 0, 0.4981], ["Y", "3a", 0, 0, 0.6239], ["Al", "3a", 0, 0, 0.3112], ["Al", "3a", 0, 0, 0.812], ["Al", "9b", 0.166, 0.834, 0.8964], ["Al", "9b", 0.1673, 0.8327, 0.3932]], "relaxed_in": "r²SCAN", "starting_structure": "a guess, made by putting other elements into a known structure and scaling its cell"}, "ground_state": {"method": "r²SCAN", "program": "dft", "energy_above_hull_meV_per_atom": 13, "magnetic_order": "none"}, "notes_on_the_results": {"notes": ["The free electrons' plasma energy is 3.03 eV (3.1 across c and 2.9 along c). The mean ε₁ first rises through zero at 0.48 eV, but with an ε₂ of 71 that is too damped to count as a plasmon. The lowest zero that is sharp, or has little loss, is the plasmon at 13.32 eV.", "The mean ε₂ of the transitions between bands is already over 1 at 0.3 eV, the lowest energy that is looked at, so no onset is given. A clear window, in which it stays under 1 just above the plasmon, is looked for only where the plasmon lies under 5 eV.", "The absorption of a small sphere of it in water has no strong, clear peak between 0.5 and 5 eV, but rises to 69 μm² per μm³ by 5 eV. The sphere's plasmon needs ε₁ near −3.5 and a small ε₂.", "From 0.77 eV to 0.89 eV, ε₁ is negative for one polarisation and positive for another. But to count as hyperbolic it has to be larger in size than ε₂ in both, and no such range is 0.05 eV wide. Within that stretch it comes nearest at 0.83 eV, where ε is −2.1 + 59i across c and 2.2 + 62i along c."]}, "run_times": {"this_property": ["r²SCAN single point with independent-particle optics (12 atoms, 256 k-points, 152 bands, k·p interpolation between the k-points): 1.9 min on 4 vCPUs (Intel Xeon)."]}}